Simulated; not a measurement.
{"formula": "MgCo5MnO12", "space_group": "P1", "property": "magnetic ordering temperature, exchange couplings and magnons", "method": {"name": "r²SCAN+U+rVV10 (U = 2.3 eV on Co and 1.7 eV on Mn) fit to collinear orders' energies, with a classical Monte Carlo", "program": "The DFT code and UppASD 6.0.2", "known_error": "On oxides and fluorides with a U it was mostly too low, and came within a quarter of the measured ordering temperature for 7 of 9 in our first test but only 1 of 11 in a second, where it gave 0.1 to 2 times the measured one, and it was far too high for a ferromagnetic iodide."}, "notes": ["These values belong to the calculated collinear order, which may well not be the real one, and another order would have others.", "The couplings are from the energies of collinear orders, with the relaxed crystal held. 23 runs were made, in cells of up to 38 atoms. The k-meshes have 24 to 60 points.", "The Curie–Weiss temperature is much rougher than an ordering temperature, and can have the wrong sign where couplings compete.", "A coupling's neighbours are the number of such pairs that an atom of its first site has, on average.", "With a U the couplings and magnons may still be too strong. Classical spins order too low, which can hide that in the temperature.", "An element's sites are numbered as they come in the structure.", "The remaining notes are on the crystal's structure and ground state.", "In our tests on oxides, the gap in r²SCAN with a U missed measured ones by 0.5 eV on average, and was about as often too wide as too narrow.", "r²SCAN+U+rVV10 can choose the wrong magnetic order, or give one to a crystal that really has none."], "caution": "Some of these results are doubtful; see the notes after them.", "structure": {"cell": {"a": 4.843, "b": 4.846, "c": 9.36, "alpha": 80.11, "beta": 85.14, "gamma": 60.02}, "sites": [["Mg", "1a", 0.0104, -0.008, -0.0014], ["Co", "1a", 0.0078, 0.5695, 0.261], ["Co", "1a", 0.0089, 0.0859, 0.7169], ["Co", "1a", 0.342, 0.9056, 0.2578], ["Co", "1a", 0.6727, 0.2396, 0.261], ["Co", "1a", 0.6756, 0.7461, 0.7362], ["Mn", "1a", 0.3423, 0.4138, 0.7335], ["O", "1a", 0.0031, 0.2687, 0.1498], ["O", "1a", 0.0106, 0.7285, 0.8408], ["O", "1a", 0.0086, 0.455, 0.6289], ["O", "1a", 0.0055, 0.8721, 0.3587], ["O", "1a", 0.3301, 0.6146, 0.1498], ["O", "1a", 0.3409, 0.2084, 0.3581], ["O", "1a", 0.3243, 0.0458, 0.8409], ["O", "1a", 0.3484, 0.7755, 0.6286], ["O", "1a", 0.6773, 0.5359, 0.3581], ["O", "1a", 0.6688, 0.1153, 0.6289], ["O", "1a", 0.6865, 0.9417, 0.1495], ["O", "1a", 0.6931, 0.3595, 0.8408]], "relaxed_in": "r²SCAN+U+rVV10 (U = 2.3 eV on Co and 1.7 eV on Mn)", "starting_structure": "a calculated one from the Materials Project"}, "values": {"curie_temperature_K": null, "mean_field_temperature_K": null, "curie_weiss_temperature_K": -34, "model_keeps_the_order": true, "magnon_bandwidth_meV": 50, "mean_spins_with_what_they_induce_μB": {"Co1": 1.0, "Co2": 1.0, "Co4": 1.0, "Mn": 3.0}, "chief_couplings": [{"pair": "Co1–Co4", "distance_Å": 2.79, "neighbours": 1, "spins": "opposed", "J_meV": -9.4}, {"pair": "Co1–Co4", "distance_Å": 2.79, "neighbours": 1, "spins": "opposed", "J_meV": -8.2}, {"pair": "Co1–Co4", "distance_Å": 2.81, "neighbours": 1, "spins": "opposed", "J_meV": -7.7}, {"pair": "Co2–Mn", "distance_Å": 2.8, "neighbours": 1, "spins": "opposed", "J_meV": -3.2}, {"pair": "Co2–Mn", "distance_Å": 2.8, "neighbours": 1, "spins": "opposed", "J_meV": -3.1}, {"pair": "Co2–Mn", "distance_Å": 2.8, "neighbours": 1, "spins": "opposed", "J_meV": -2.7}]}, "ground_state": {"method": "r²SCAN+U+rVV10", "program": "dft", "energy_above_hull_meV_per_atom": 130, "magnetic_order": "ferrimagnetic", "kind_of_order_is_decided_in_this_method": false}, "notes_on_the_results": {"notes": ["They are fitted to E = −Σ J e·e over pairs of unit vectors, so a positive J favours parallel spins. There are 8 couplings, out to 5.1 Å, which take in those of longer bonds. Of the couplings, 2 are too small to tell from none, and taken as none. The fit has no separate term for 16 bonds within that reach, the shortest at 4.50 Å, so their couplings are either missing or taken in by others. The fit misses the energies by 1.1 meV per spin, where those energies span 18 meV per spin. So large a misfit could hide weak couplings that matter, so the results are rough.", "All of one atom's couplings add up to: Co1 +25.3, Co2 +8.91, Co4 +25.3, Mn +8.91 meV. In such a sum each counts as positive where it favours this order. In the model, parallel spins lie 17 meV per spin above this order, with the structure held.", "In the model this order is stable against every small turn, so no spiral, canting or other order lies lower.", "In a classical Monte Carlo (UppASD) it orders at 14 K, against 98 K in mean field. In one direction its order has next to no stiffness, since its layers or chains are hardly coupled or since couplings cancel, and a lone layer or chain of such spins never quite orders. So the Monte Carlo's figure is only an estimate: the temperature at which the order spreads across the finite sample that was simulated, or across one of its layers. Whether and where the real crystal orders would depend on its anisotropy and on quantum fluctuations, which are left out. In a ferrimagnet the Curie–Weiss temperature describes only the susceptibility far above the transition, and says little about the transition itself. But the spins that order there have next to no net moment, which lies on others that would order lower, so that is no Curie temperature.", "The magnons are from linear spin-wave theory without anisotropy, and some spins twist almost freely, at least in one direction, so no stiffness is given for the long waves.", "With the same couplings, quantum spins that all had one S would have mean-field and Curie–Weiss temperatures (S + 1)/S times as large as these classical ones. But the model's moments differ in size, and if the real spins do too, no such factor holds.", "The remaining notes are on the crystal's structure and ground state.", "The magnetic order is undecided, since the lowest states are too close to rank with confidence."]}, "run_times": {"this_property": ["r²SCAN+U+rVV10 single point, 23 runs (spin-polarised): from 20 s (19 atoms, 60 k-points) to 2.5 min (38 atoms, 30 k-points) on 16 vCPUs, summing to 17 min.", "UppASD, classical Heisenberg Monte Carlo temperature scan with the model's ground state and spin waves (4 spins and 6 couplings per cell, supercells of some thousands of spins): 44 s on 16 vCPUs (Intel Xeon).", "Together these used 4.8 vCPU-hours."]}}